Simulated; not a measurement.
{"material": "amorphous Mg₁O₀.₈₆N₀.₁ on monolayer WS₂", "family": "amorphous insulators on monolayer channels", "design": {"channel": "WS2", "host": "Mg", "guest": null, "share": 0.2, "nitrogen": 0.1}, "what": "one periodic stack of partly crystallised Mg₁O₀.₈₆N₀.₁ and monolayer WS₂, with two interfaces", "formula": "Mg76W12H8N8O68S24", "method": "A stack is periodic, with one perfect trigonal prismatic sheet of 12 formula units between the two faces of a film of the insulator. The film was melted and quenched alone by the learned potential PET-MAD, with every mass set to 25 u, and four hydrogens on each face, which extra anions balance (two H₂O in an oxide). Restraints kept it within 21 Å, the anions apart, and each hydrogen on an anion near its face. That potential, with D3's dispersion, laid the sheet on the film and set the stack's height. Then r²SCAN+rVV10 relaxed its atoms for up to about eight steps at Γ, and r²SCAN at one other k-point lined up the sheet and the film's middle by the potentials at their atoms. The insulator's edges are medians over 6 cells of the glass alone, which PET-MAD quenched and r²SCAN relaxed. They are from PBE0 with 1/ε∞ of exact exchange, in one snapshot of PET-MAD's zero-point and 300 K vibrations. The sheet is cut from the 2H crystal, as r²SCAN+rVV10 relaxes that. Its edges are the free sheet's in HSE06, each moved as spin–orbit coupling moves r²SCAN's. The code is our DFT code, but for the crystal, the spin–orbit shifts and the glass's ε∞, which are VASP's.", "check_against_measurements": {"summary": "This method failed its check, against 20 barriers for holes by photoemission on MoS₂ and WS₂ of one or more layers. A change of insulator was 1.31 eV off (root mean square), where 0.5 was allowed and predicting no change gives 1.28. The values were 1.0 eV off, and the worst, one each of TiO₂ and ZnO, 2.5 eV. Three changes of channel on silica were 0.95 eV off, against 0.57. Six conduction edges by internal photoemission were from 0.4 eV too low to 1.4 eV too high. These figures are from before hydrogen was tethered to the anions in the melt. The channel's gap, which the barrier for electrons subtracts, is unchecked, as are the density, the permittivity and the bonds.", "properties": {}}, "caveats": ["The barriers rest on the dipoles of the film's faces, which the potential and the assumed amount of hydrogen set, and the standard errors leave that out. The potential feels no long-range field, and nothing keeps a film unpolarised. So a stack's barriers are for the film's middle, between faces whose own can differ by 2 eV. An insulator that is grown on a sheet may meet it quite differently, and its screening of the sheet's gap isn't included.", "A stack has a gap if r²SCAN gives it over 0.3 eV at its one k-point. The others are averaged in, and the mean is unsound if they are the majority.", "By our own rule, a cell is partly crystallised if its cations' strongest Bragg peak is over half a perfect crystal's. Glassy ones have 0.15 to 0.4 of it, and some lie between.", "The hybrid's gaps of these glasses can miss those of real films by about 2 eV either way. Silica's is 9.9 eV against a measured 8.9 (Afanas'ev and Stesmans, 2000).", "The quick quench leaves defects in some films, such as molecules of water, or silicon with under four anions."], "this_stack": {"electron_barrier_ev": 1.811, "hole_barrier_ev": 0.284, "r2scan_gap_at_one_k_point_ev": 0.107}, "mean_of_all_stacks": {"electron_barrier_ev": 2.098, "hole_barrier_ev": -0.003, "percent_with_a_gap": 56.25}, "partly_crystallised": true, "strongest_bragg_peak_of_the_cations": 0.546, "closest_pair_across_without_hydrogen": {"atoms": "S–O", "angstrom": 2.37}, "hydrogens_on_no_anion": 0, "oxygens_with_two_or_more_hydrogens": 0, "quench_ps": 15.6, "structure_from_learned_potential": {"lattice_angstrom": [[10.97, 0.0, 0.0], [-5.485, 9.5, 0.0], [0.0, 0.0, 25.433]], "sites_fractional": [["W", 0.2034, 0.7133, 0.0714], ["S", 0.8696, 0.3813, 0.0076], ["S", 0.8651, 0.3795, 0.1317], ["W", 0.3667, 0.0453, 0.0696], ["S", 0.0385, 0.7156, 0.0105], ["S", 0.0346, 0.7145, 0.131], ["W", 0.2022, 0.2143, 0.0708], ["S", 0.869, 0.8829, 0.0092], ["S", 0.868, 0.8812, 0.1324], ["W", 0.3677, 0.5464, 0.0711], ["S", 0.0353, 0.2139, 0.0095], ["S", 0.036, 0.217, 0.1323], ["W", 0.5342, 0.8799, 0.0702], ["S", 0.2018, 0.5469, 0.0096], ["S", 0.2006, 0.5457, 0.133], ["W", 0.5347, 0.3804, 0.0696], ["S", 0.2, 0.0471, 0.0087], ["S", 0.2018, 0.047, 0.1318], ["W", 0.7025, 0.7171, 0.0699], ["S", 0.3676, 0.3803, 0.009], ["S", 0.3695, 0.3801, 0.1324], ["W", 0.8681, 0.0478, 0.0712], ["S", 0.5339, 0.7128, 0.009], ["S", 0.5356, 0.7147, 0.132], ["W", 0.7024, 0.2137, 0.0688], ["S", 0.3678, 0.8787, 0.0089], ["S", 0.3692, 0.8815, 0.1322], ["W", 0.8691, 0.5463, 0.0696], ["S", 0.5337, 0.2134, 0.0078], ["S", 0.5352, 0.211, 0.1294], ["W", 0.0345, 0.8823, 0.0705], ["S", 0.7028, 0.5496, 0.0088], ["S", 0.7045, 0.551, 0.1296], ["W", 0.0341, 0.3813, 0.0706], ["S", 0.7022, 0.0459, 0.0085], ["S", 0.6996, 0.047, 0.1309], ["Mg", 0.8096, 0.9892, 0.3949], ["O", 0.9364, 0.6768, 0.5164], ["O", 0.4709, 0.4164, 0.425], ["O", 0.9485, 0.5992, 0.248], ["O", 0.2172, 0.0827, 0.4619], ["Mg", 0.1948, 0.5585, 0.5297], ["Mg", 0.6781, 0.2373, 0.2406], ["O", 0.87, 0.0093, 0.8074], ["Mg", 0.5007, 0.8929, 0.3808], ["O", 0.1036, 0.0055, 0.6797], ["O", 0.7695, 0.3673, 0.3011], ["O", 0.5905, 0.885, 0.8919], ["Mg", 0.3683, 0.0478, 0.4279], ["Mg", 0.966, 0.9633, 0.616], ["O", 0.4782, 0.0878, 0.2567], ["O", 0.6697, 0.4175, 0.8896], ["Mg", 0.701, 0.9643, 0.6082], ["O", 0.9624, 0.4188, 0.6891], ["Mg", 0.0474, 0.7768, 0.7986], ["O", 0.07, 0.5268, 0.4643], ["Mg", 0.6342, 0.2039, 0.5559], ["Mg", 0.4961, 0.32, 0.845], ["O", 0.0022, 0.2999, 0.285], ["O", 0.4614, 0.1271, 0.8186], ["Mg", 0.8607, 0.4237, 0.8421], ["O", 0.3192, 0.48, 0.2684], ["O", 0.0212, 0.4628, 0.7936], ["Mg", 0.5722, 0.3588, 0.479], ["O", 0.7636, 0.2118, 0.8551], ["Mg", 0.7315, 0.8919, 0.5016], ["Mg", 0.3668, 0.869, 0.601], ["Mg", 0.1088, 0.4144, 0.7388], ["O", 0.0251, 0.7629, 0.4126], ["O", 0.0784, 0.1176, 0.2434], ["Mg", 0.6568, 0.5056, 0.3825], ["Mg", 0.402, 0.9728, 0.7587], ["O", 0.6636, 0.6864, 0.5074], ["O", 0.0929, 0.2618, 0.5131], ["Mg", 0.7555, 0.5223, 0.2689], ["O", 0.7193, 0.1532, 0.6137], ["O", 0.4308, 0.1466, 0.7106], ["Mg", 0.329, 0.1114, 0.5323], ["O", 0.6226, 0.9336, 0.4479], ["O", 0.5967, 0.3771, 0.2266], ["O", 0.5813, 0.588, 0.6111], ["Mg", 0.92, 0.2181, 0.5658], ["O", 0.3551, 0.3123, 0.646], ["O", 0.176, 0.7773, 0.6426], ["Mg", 0.4288, 0.8311, 0.492], ["Mg", 0.6087, 0.8906, 0.7178], ["Mg", 0.1286, 0.7488, 0.4743], ["O", 0.037, 0.2505, 0.631], ["Mg", 0.5526, 0.1029, 0.6633], ["O", 0.4243, 0.6244, 0.3715], ["O", 0.3517, 0.5986, 0.8213], ["N", 0.2759, 0.556, 0.6955], ["Mg", 0.8828, 0.8862, 0.8634], ["Mg", 0.1809, 0.6353, 0.824], ["Mg", 0.2032, 0.7972, 0.3575], ["Mg", 0.5577, 0.954, 0.2768], ["O", 0.3548, 0.2656, 0.3148], ["O", 0.2207, 0.7929, 0.7656], ["N", 0.992, 0.633, 0.8601], ["Mg", 0.8472, 0.7293, 0.4551], ["Mg", 0.7467, 0.0885, 0.7964], ["O", 0.5413, 0.1102, 0.3785], ["O", 0.5356, 0.8482, 0.5614], ["Mg", 0.7342, 0.2815, 0.3689], ["Mg", 0.8462, 0.2195, 0.674], ["Mg", 0.0526, 0.6942, 0.5815], ["O", 0.6749, 0.9157, 0.332], ["Mg", 0.6738, 0.1386, 0.453], ["N", 0.1643, 0.2665, 0.7563], ["Mg", 0.2401, 0.5683, 0.4163], ["O", 0.5459, 0.9202, 0.7923], ["O", 0.8599, 0.0046, 0.5583], ["Mg", 0.9077, 0.5087, 0.7416], ["Mg", 0.2129, 0.2884, 0.5807], ["O", 0.7203, 0.7041, 0.84], ["Mg", 0.1614, 0.1027, 0.3111], ["Mg", 0.112, 0.4677, 0.6351], ["Mg", 0.5299, 0.6235, 0.4425], ["Mg", 0.7615, 0.6307, 0.5618], ["O", 0.2905, 0.5051, 0.5831], ["Mg", 0.4603, 0.42, 0.2647], ["N", 0.8121, 0.9612, 0.6767], ["O", 0.8128, 0.2488, 0.5093], ["Mg", 0.0952, 0.7928, 0.9098], ["Mg", 0.419, 0.5873, 0.75], ["Mg", 0.4176, 0.1243, 0.3241], ["Mg", 0.5117, 0.3848, 0.5923], ["N", 0.2824, 0.2415, 0.8681], ["Mg", 0.9796, 0.467, 0.2921], ["Mg", 0.2712, 0.7335, 0.6986], ["N", 0.7577, 0.4286, 0.4263], ["Mg", 0.5632, 0.7578, 0.8313], ["O", 0.3727, 0.625, 0.4823], ["Mg", 0.8738, 0.4622, 0.5131], ["O", 0.7267, 0.0916, 0.2432], ["Mg", 0.6194, 0.7161, 0.3384], ["Mg", 0.1493, 0.3297, 0.2374], ["Mg", 0.2943, 0.3951, 0.8214], ["O", 0.68, 0.4113, 0.5515], ["Mg", 0.8348, 0.866, 0.7509], ["O", 0.908, 0.7114, 0.7397], ["O", 0.8922, 0.7489, 0.6205], ["O", 0.7323, 0.4283, 0.7817], ["N", 0.6232, 0.7104, 0.7349], ["O", 0.4682, 0.4178, 0.7812], ["Mg", 0.0696, 0.9662, 0.4055], ["Mg", 0.391, 0.5145, 0.6472], ["O", 0.6226, 0.553, 0.3083], ["Mg", 0.0305, 0.2749, 0.3588], ["O", 0.2918, 0.9028, 0.8883], ["O", 0.7077, 0.6999, 0.4009], ["N", 0.117, 0.5751, 0.3503], ["Mg", 0.0496, 0.1439, 0.6944], ["O", 0.155, 0.0704, 0.5744], ["O", 0.9255, 0.8078, 0.9238], ["Mg", 0.0805, 0.1243, 0.8125], ["Mg", 0.9644, 0.556, 0.4033], ["O", 0.8538, 0.2036, 0.4014], ["O", 0.2478, 0.7784, 0.5361], ["O", 0.5069, 0.1419, 0.4889], ["Mg", 0.4856, 0.6411, 0.5511], ["O", 0.0196, 0.4965, 0.5724], ["Mg", 0.284, 0.0961, 0.6423], ["Mg", 0.9879, 0.3112, 0.4617], ["Mg", 0.8079, 0.6257, 0.8895], ["Mg", 0.4847, 0.9741, 0.8633], ["O", 0.0762, 0.9499, 0.8283], ["O", 0.9076, 0.9422, 0.4542], ["O", 0.3213, 0.8435, 0.4278], ["O", 0.1848, 0.358, 0.4082], ["Mg", 0.0361, 0.8055, 0.6802], ["O", 0.695, 0.1509, 0.7283], ["O", 0.2278, 0.9939, 0.3529], ["O", 0.9928, 0.0704, 0.3494], ["Mg", 0.5975, 0.2435, 0.7598], ["Mg", 0.3023, 0.6246, 0.3106], ["Mg", 0.3557, 0.4117, 0.363], ["Mg", 0.7193, 0.723, 0.6635], ["O", 0.4344, 0.0902, 0.5974], ["O", 0.3831, 0.8301, 0.3144], ["Mg", 0.2708, 0.0495, 0.8553], ["Mg", 0.3471, 0.2772, 0.7263], ["Mg", 0.6764, 0.5777, 0.7766], ["O", 0.391, 0.3188, 0.5302], ["Mg", 0.2753, 0.3034, 0.4668], ["Mg", 0.8751, 0.0878, 0.2809], ["O", 0.4588, 0.8992, 0.6769], ["Mg", 0.0392, 0.0567, 0.5109], ["H", 0.5924, 0.3892, 0.1894], ["H", 0.0004, 0.6613, 0.2197], ["H", 0.4158, 0.0621, 0.2271], ["H", 0.0812, 0.0709, 0.2117], ["H", 0.786, 0.1804, 0.8871], ["H", 0.5841, 0.8557, 0.9278], ["H", 0.6548, 0.3712, 0.923], ["H", 0.2639, 0.2488, 0.9069]]}, "structure_after_r2scan": {"lattice_angstrom": [[10.97, 0.0, 0.0], [-5.485, 9.5, 0.0], [0.0, 0.0, 25.433]], "sites_fractional": [["W", 0.2863, 0.7626, 0.068], ["S", 0.9523, 0.4307, 0.0058], ["S", 0.9522, 0.4292, 0.13], ["W", 0.4496, 0.0922, 0.068], ["S", 0.1177, 0.7628, 0.0079], ["S", 0.1182, 0.7629, 0.13], ["W", 0.2847, 0.2623, 0.0683], ["S", 0.9508, 0.9291, 0.0065], ["S", 0.9516, 0.9285, 0.1315], ["W", 0.451, 0.5966, 0.0677], ["S", 0.1179, 0.2626, 0.0068], ["S", 0.1192, 0.2662, 0.1301], ["W", 0.6196, 0.9306, 0.0686], ["S", 0.2857, 0.597, 0.0054], ["S", 0.2857, 0.5973, 0.1299], ["W", 0.6179, 0.4291, 0.0684], ["S", 0.2842, 0.0955, 0.0063], ["S", 0.2849, 0.0959, 0.1303], ["W", 0.7874, 0.7651, 0.0687], ["S", 0.4516, 0.4289, 0.0063], ["S", 0.4492, 0.4308, 0.1289], ["W", 0.9523, 0.0944, 0.0693], ["S", 0.6201, 0.7635, 0.007], ["S", 0.6179, 0.7631, 0.1302], ["W", 0.7881, 0.2625, 0.0676], ["S", 0.4527, 0.9287, 0.0063], ["S", 0.4518, 0.9277, 0.1303], ["W", 0.9504, 0.595, 0.0686], ["S", 0.6175, 0.2603, 0.0071], ["S", 0.6203, 0.2584, 0.1283], ["W", 0.1159, 0.9305, 0.0685], ["S", 0.7845, 0.5972, 0.0072], ["S", 0.7844, 0.5962, 0.1302], ["W", 0.1193, 0.4324, 0.0678], ["S", 0.7873, 0.0954, 0.0061], ["S", 0.7866, 0.0964, 0.13], ["Mg", 0.7757, 0.9679, 0.3955], ["O", 0.9093, 0.6682, 0.5173], ["O", 0.4368, 0.3968, 0.4254], ["O", 0.9158, 0.5785, 0.2455], ["O", 0.1869, 0.0611, 0.4628], ["Mg", 0.1682, 0.5532, 0.5309], ["Mg", 0.6408, 0.2208, 0.2403], ["O", 0.8707, 0.0018, 0.8028], ["Mg", 0.4709, 0.8857, 0.3793], ["O", 0.0625, 0.9897, 0.6867], ["O", 0.7366, 0.3488, 0.2999], ["O", 0.6085, 0.8885, 0.8901], ["Mg", 0.3408, 0.0343, 0.4282], ["Mg", 0.9296, 0.9557, 0.6203], ["O", 0.441, 0.0741, 0.2563], ["O", 0.6977, 0.4211, 0.8948], ["Mg", 0.6599, 0.9426, 0.6071], ["O", 0.9422, 0.3855, 0.6937], ["Mg", 0.0496, 0.7749, 0.7992], ["O", 0.0401, 0.5131, 0.4661], ["Mg", 0.6124, 0.1937, 0.5565], ["Mg", 0.532, 0.3376, 0.8453], ["O", 0.966, 0.2784, 0.286], ["O", 0.471, 0.1298, 0.8214], ["Mg", 0.8652, 0.4206, 0.8476], ["O", 0.2865, 0.4695, 0.2612], ["O", 0.018, 0.4561, 0.7967], ["Mg", 0.5463, 0.3455, 0.4791], ["O", 0.765, 0.2029, 0.8588], ["Mg", 0.6977, 0.8708, 0.5014], ["Mg", 0.3524, 0.8635, 0.598], ["Mg", 0.102, 0.4052, 0.7423], ["O", 0.9938, 0.7463, 0.4121], ["O", 0.0331, 0.0933, 0.2428], ["Mg", 0.6235, 0.492, 0.3821], ["Mg", 0.3952, 0.9703, 0.7667], ["O", 0.6297, 0.6642, 0.5071], ["O", 0.06, 0.2346, 0.5124], ["Mg", 0.7249, 0.5065, 0.2689], ["O", 0.7006, 0.1408, 0.6133], ["O", 0.4265, 0.1369, 0.714], ["Mg", 0.3006, 0.0919, 0.533], ["O", 0.5935, 0.919, 0.4461], ["O", 0.565, 0.3661, 0.2256], ["O", 0.5463, 0.5638, 0.6122], ["Mg", 0.8868, 0.19, 0.5651], ["O", 0.3144, 0.2855, 0.6491], ["O", 0.1675, 0.8061, 0.6432], ["Mg", 0.4003, 0.8173, 0.4896], ["Mg", 0.5922, 0.8882, 0.719], ["Mg", 0.1002, 0.7399, 0.4739], ["O", 0.0173, 0.2313, 0.6281], ["Mg", 0.538, 0.0935, 0.6636], ["O", 0.3888, 0.6007, 0.3694], ["O", 0.3512, 0.5923, 0.8217], ["N", 0.2577, 0.5518, 0.695], ["Mg", 0.8838, 0.884, 0.8618], ["Mg", 0.1828, 0.6276, 0.824], ["Mg", 0.1708, 0.7809, 0.3572], ["Mg", 0.5198, 0.9379, 0.2747], ["O", 0.3126, 0.2505, 0.3124], ["O", 0.2204, 0.7878, 0.7672], ["N", 0.0046, 0.6382, 0.8632], ["Mg", 0.8135, 0.7092, 0.4546], ["Mg", 0.7407, 0.0773, 0.7992], ["O", 0.5075, 0.0964, 0.3764], ["O", 0.5054, 0.8305, 0.5576], ["Mg", 0.7008, 0.268, 0.3692], ["Mg", 0.8312, 0.1821, 0.6751], ["Mg", 0.034, 0.7013, 0.5816], ["O", 0.6451, 0.9041, 0.3294], ["Mg", 0.6506, 0.1259, 0.4543], ["N", 0.1825, 0.2741, 0.7574], ["Mg", 0.207, 0.5514, 0.4157], ["O", 0.5371, 0.9141, 0.7955], ["O", 0.8262, 0.9832, 0.5579], ["Mg", 0.9004, 0.4921, 0.7449], ["Mg", 0.1845, 0.2698, 0.5763], ["O", 0.7224, 0.6953, 0.8457], ["Mg", 0.1205, 0.0795, 0.3098], ["Mg", 0.0815, 0.45, 0.6359], ["Mg", 0.4956, 0.6058, 0.4417], ["Mg", 0.7315, 0.614, 0.5631], ["O", 0.2586, 0.4846, 0.5811], ["Mg", 0.4279, 0.41, 0.2644], ["N", 0.7688, 0.9378, 0.6709], ["O", 0.7898, 0.2399, 0.5103], ["Mg", 0.1108, 0.8102, 0.907], ["Mg", 0.4108, 0.58, 0.749], ["Mg", 0.3817, 0.1125, 0.3237], ["Mg", 0.4782, 0.3564, 0.5941], ["N", 0.3319, 0.2699, 0.8772], ["Mg", 0.9476, 0.4489, 0.2923], ["Mg", 0.2608, 0.736, 0.6971], ["N", 0.7258, 0.4171, 0.4258], ["Mg", 0.5658, 0.7508, 0.829], ["O", 0.3412, 0.611, 0.4812], ["Mg", 0.8536, 0.4543, 0.5166], ["O", 0.6868, 0.0725, 0.2387], ["Mg", 0.5846, 0.7014, 0.3373], ["Mg", 0.1148, 0.3059, 0.2401], ["Mg", 0.3096, 0.393, 0.8244], ["O", 0.6519, 0.3966, 0.5525], ["Mg", 0.8354, 0.8838, 0.7389], ["O", 0.9018, 0.6903, 0.7435], ["O", 0.8617, 0.7339, 0.6231], ["O", 0.7285, 0.4167, 0.7882], ["N", 0.6204, 0.714, 0.7405], ["O", 0.481, 0.4219, 0.7805], ["Mg", 0.0372, 0.9487, 0.4058], ["Mg", 0.356, 0.493, 0.6454], ["O", 0.5918, 0.5394, 0.3073], ["Mg", 0.9941, 0.2514, 0.3598], ["O", 0.3121, 0.9262, 0.8982], ["O", 0.6732, 0.6866, 0.4003], ["N", 0.0848, 0.5581, 0.3503], ["Mg", 0.1149, 0.1898, 0.6848], ["O", 0.1232, 0.0436, 0.5769], ["O", 0.9385, 0.8184, 0.925], ["Mg", 0.0767, 0.1075, 0.801], ["Mg", 0.9334, 0.5402, 0.4038], ["O", 0.8201, 0.1877, 0.4021], ["O", 0.2232, 0.7744, 0.5356], ["O", 0.4814, 0.1269, 0.489], ["Mg", 0.4537, 0.62, 0.5498], ["O", 0.0013, 0.504, 0.5767], ["Mg", 0.2414, 0.0409, 0.6429], ["Mg", 0.9625, 0.2963, 0.4621], ["Mg", 0.8211, 0.6287, 0.8936], ["Mg", 0.4969, 0.9796, 0.8677], ["O", 0.0932, 0.9557, 0.8328], ["O", 0.8747, 0.9216, 0.4544], ["O", 0.292, 0.8306, 0.4267], ["O", 0.1488, 0.3384, 0.4094], ["Mg", 0.0029, 0.7881, 0.681], ["O", 0.6816, 0.1277, 0.7296], ["O", 0.1936, 0.9776, 0.3515], ["O", 0.9578, 0.0503, 0.3504], ["Mg", 0.601, 0.2336, 0.7614], ["Mg", 0.2689, 0.607, 0.3091], ["Mg", 0.319, 0.3904, 0.3652], ["Mg", 0.6814, 0.7087, 0.663], ["O", 0.4148, 0.0845, 0.5981], ["O", 0.3512, 0.8129, 0.3135], ["Mg", 0.2913, 0.0724, 0.8627], ["Mg", 0.3638, 0.2757, 0.7296], ["Mg", 0.6893, 0.5859, 0.7779], ["O", 0.3582, 0.2978, 0.5313], ["Mg", 0.2414, 0.28, 0.467], ["Mg", 0.8302, 0.0666, 0.2813], ["O", 0.4491, 0.8879, 0.6705], ["Mg", 0.0047, 0.0283, 0.5125], ["H", 0.5615, 0.3808, 0.1886], ["H", 0.9813, 0.6559, 0.2243], ["H", 0.3774, 0.0515, 0.2272], ["H", 0.0271, 0.0407, 0.2116], ["H", 0.7938, 0.1703, 0.8889], ["H", 0.6169, 0.8611, 0.9252], ["H", 0.6754, 0.367, 0.9268], ["H", 0.3079, 0.2832, 0.9146]]}, "definitions": "The barrier for holes is the channel's valence edge less the insulator's, and that for electrons is the insulator's conduction edge less the channel's. By our own rule, the glass's valence edge passes over one filled level for every 20 anions, which in oxides usually puts it 0.2 to 0.7 eV under the highest, and with nitrogen can put it further. Its conduction edge passes over up to as many empty levels that are spread over fewer than ten atoms.", "run_times": ["r²SCAN and HSE06 on the channel in our DFT code, 2 runs (3 to 12 atoms): 22 to 28 s each on 16 vCPUs (AMD EPYC, Intel Xeon).", "melt, quench and vibrations of the glass with PET-MAD, 6 runs (133 atoms): 2,557 to 3,021 s each on 4 vCPUs (AMD EPYC).", "r²SCAN relaxation of the glass in our DFT code, 6 runs (133 atoms): 213 to 528 s each on 16 vCPUs (AMD EPYC).", "levels of the glass in our DFT code, once with HSE06 and twice with dielectric-dependent PBE0, 6 runs (133 atoms): 305 to 602 s each on 16 vCPUs (AMD EPYC).", "melt and quench of the film with PET-MAD, 16 runs (160 atoms): 2,472 to 3,070 s each on 4 vCPUs (AMD EPYC).", "relaxation of the sheet on the film with PET-MAD and D3, 16 runs (196 atoms): 416 to 879 s each on 4 vCPUs (AMD EPYC).", "r²SCAN+rVV10 relaxation of the stack in our DFT code, 16 runs (196 atoms): 78 to 167 s each on 16 vCPUs (AMD EPYC, Intel Xeon)."]}